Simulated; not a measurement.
{"formula": "CsTbCdSe3", "space_group": "Cmcm", "property": "band gap", "method": {"name": "HSE06, without phonons or spin–orbit coupling", "program": "our DFT code", "known_error": "In our tests on six semiconductors with 4f electrons in the core, HSE06's gap was narrower than the measured one, mostly an edge of absorption, by 0.35 eV on average and by up to 0.6."}, "notes": ["Real 4f levels can lie within the gap, and absorb light below it.", "The remaining notes are on the crystal's structure and ground state.", "Tb is calculated as trivalent, with its 4f electrons held in the core, so their moment and levels are left out. Its PAW file is pslibrary's, regenerated with an added f projector that was set by agreement with VASP."], "values": {"band_gap_eV": 3.1, "gap_type": "direct", "valence_top_at": "Γ", "conduction_bottom_at": "Γ", "least_direct_gap_eV": 3.1}, "measured": ["Measured: band gap 2.67 eV (single crystal, (010) face).", "Measured: band gap 2.6 eV (single crystal, (001) face)."], "structure": {"cell": {"a": 4.254, "b": 15.818, "c": 11.094}, "sites": [["Cs", "4c", 0, 0.257, 0.25], ["Tb", "4a", 0, 0, 0], ["Cd", "4c", 0, 0.5427, 0.25], ["Se", "4c", 0, 0.9405, 0.25], ["Se", "8f", 0, 0.3787, 0.5449]], "relaxed_in": "r²SCAN+rVV10", "starting_structure": "a measured one from the Crystallography Open Database"}, "ground_state": {"method": "r²SCAN+rVV10", "program": "our DFT code", "energy_above_hull_meV_per_atom": 0, "band_gap_eV": 2.61, "magnetic_order_without_4f_moments": "none"}, "run_times": {"this_property": ["Our DFT code, HSE06 single point with band energies (12 atoms, 24 k-points, bands at 3 k-points): 69 s on 16 vCPUs (AMD EPYC)."]}}